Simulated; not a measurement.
{"formula": "Na3Cd2OsO6", "space_group": "C2/m", "property": "effective masses", "method": {"name": "r²SCAN without spin–orbit coupling or phonons, as the bare bands' conductivity masses, averaged over each edge's carriers at 300 K", "program": "The DFT code and BoltzTraP2 26.3.1", "known_error": "We have no test on magnets or on bands as narrow as its holes', whose masses depend strongly on the functional, and whose real carriers often hop as small polarons."}, "notes": ["A carrier's mass is the harmonic mean over directions.", "The distance to the next band is the least at one k-point, among the states within 0.1 eV of the edge.", "The masses are averaged over magnetic domains.", "Spin–orbit coupling on its heavy atoms can change the masses markedly.", "The moments are held in their order, which a real crystal may have lost at 300 K. Another order, even of nearly the same energy, can halve or double a heavy mass.", "The remaining notes are on the crystal's structure and ground state.", "With spin–orbit coupling a gap in r²SCAN is usually too narrow, so it needn't be nearer the real one than the gap without.", "The magnetic orders were compared without spin–orbit coupling, which is strong on Os, and can change which is lowest.", "r²SCAN can choose the wrong magnetic order, or give one to a crystal that really has none."], "caution": "Some of these results are doubtful; see the notes after them.", "structure": {"cell": {"a": 5.689, "b": 9.801, "c": 5.674, "beta": 110.15}, "sites": [["Na", "2a", 0, 0, 0], ["Na", "4g", 0, 0.3332, 0], ["Cd", "4h", 0, 0.1669, 0.5], ["Os", "2d", 0, 0.5, 0.5], ["O", "4i", 0.2816, 0, 0.7071], ["O", "8j", 0.2161, 0.3551, 0.7157]], "relaxed_in": "r²SCAN", "starting_structure": "a calculated one, made by putting other elements into a structure from the Materials Project or the Crystallography Open Database and relaxing it with the learned potential PET-OMat"}, "values": {"electron_mass_mₑ": 2.1, "electron_masses_by_direction_mₑ": {"along b": 0.98, "along a": 2.7, "normal to the ab plane": 49}, "electron_density_of_states_mass_mₑ": 5.6, "effective_density_of_conduction_states_at_300_K_per_cm3": 3.3e+20, "distance_to_the_next_conduction_band_of_its_spin_eV": 0.16, "hole_mass_mₑ": 3.6, "hole_masses_by_direction_mₑ": {"along b": 1.7, "along a": 4.6, "normal to the ab plane": 28}, "hole_density_of_states_mass_mₑ": 7.5, "effective_density_of_valence_states_at_300_K_per_cm3": 5.2e+20, "distance_to_the_next_valence_band_of_its_spin_eV": 0.09}, "ground_state": {"method": "r²SCAN", "program": "dft", "energy_above_hull_meV_per_atom": 0, "magnetic_order": "antiferromagnetic"}, "notes_on_the_results": {"notes": ["The gap of these bands, 1.31 eV, is well under HSE06's, 2.51, so their edges may be other states than the real ones, or have other shapes.", "The magnetic cell is twice as large as the crystal's primitive cell. That folds the bands, so the next band can be the same one, brought from another wavevector.", "The remaining notes are on the crystal's structure and ground state.", "A non-collinear magnetic order, of which none was calculated, is likely to be lower.", "Without a U, the gap in r²SCAN of a compound with moments on an open d shell can be several times too narrow."]}, "run_times": {"this_property": ["r²SCAN single point with band energies, 5 runs (24 atoms, 144 k-points, spin-polarised): from 57 s (bands at 292 k-points) to 1.9 min (bands at 320 k-points) on 16 vCPUs, summing to 6.8 min.", "BoltzTraP2, band interpolation and Boltzmann transport (24 atoms, 12 bands, 629 irreducible k-points): 11 s on 4 vCPUs (Intel Xeon).", "Together these used 1.8 vCPU-hours."]}}